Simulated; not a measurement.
{"step": "Ir(EtCp)(cod)* → Ir(cyclo[CCH2CH2CHCHCH2CH2CH])(EtCp)* + H*", "abbreviations": {"EtCp": "ethylcyclopentadienyl, C7H9", "cod": "1,5-cyclooctadiene, C8H12"}, "face": "Ir(111)", "about": "Part of a network of reactions for the thermal atomic layer deposition of Ir on itself. The slab was cut from the crystal at rev-vdW-DF2's lattice (a = 3.859 Å), and is 11.1 Å thick, with its lowest 67% of atoms held. In rev-vdW-DF2's tests of this slab with Cl, CO and an adatom, a finer k-mesh than the energies' moved an energy of adsorption by up to 0.02 eV (1.0%), a wider cell (where the site was the same) by 0.05 eV (2.3%), and more held layers by 0.06 eV (2.9%), where the percentages are of those energies' mean size.", "method": "Plane-wave PAW DFT in our DFT code. rev-vdW-DF2 made the structures and vibrations, from starts that learned potentials proposed, and r²SCAN+rVV10, optB88-vdW and RPBE are single points on those structures. optB88-vdW is close kin to rev-vdW-DF2, so their agreement shows little, and RPBE has no dispersion, so it binds large fragments too weakly. A star marks what is adsorbed. Each fragment is alone in its cell on a clean face, where a film that grows is crowded and rough. Energies are electronic, with no zero-point energy unless they say so. The slab is Ir150, with its lowest 100 atoms held, in a cell of 1.61 nm² by 30 Å, with a dipole correction. Its k-mesh is 2×2 shifted for structures and 3×3 shifted for energies, which are extrapolated from a Gaussian smearing of 0.2 eV. Each energy had a search for lower electronic states. rev-vdW-DF2's also tested for a magnet, and the other methods have spin only where it found one. Wavenumbers are with the slab held still, so by the reduced mass the stretch of a bond to one of its atoms is too low, by up to about half where that atom is much the lighter. Reactants and products are each at their lowest found, and apart, from runs that aren't among those timed here. For a metal complex that any cycle doses, a whole silane, H2, O2, O3 and N2O, that is only among the forms in which it lands from the gas. Free molecules and solids were relaxed in rev-vdW-DF2 too, in cells and meshes of their own, and each method has one cutoff for them and the slab. Atoms count as bonded within 1.22 times the sum of their covalent radii plus 0.1 Å, and hollows of different stacking aren't told apart.", "search": "The learned potential PET-MAD began 18 scans and 40 guesses with the bonds half made, and refined the lowest, which it also tried at 24 other places. Another learned potential climbed from 32 copies of the lowest tops. DFT tried 4 of the lowest paths, and a lower one may exist. Moves between sites and conformers are taken to be faster than the step. One calculator jumped between all these structures, which is the likely cause of any warning on its trajectory's energy.", "known_errors": ["Against 15 barriers of small molecules on Ru, Rh, Ir and NiAl, derived from measurements (three are those of functionals that match molecular beams, one of them RPBE), the mean absolute error was 0.41 eV (46% of the mean size) in rev-vdW-DF2, 0.50 (55%) in r²SCAN+rVV10, 0.35 (39%) in optB88-vdW and 0.16 (18%) in RPBE. On average rev-vdW-DF2 put the 7 from the gas 0.56 eV (77%) too low, the 5 splittings on the surface 0.29 eV (31%) too low and the 3 recombinations 0.28 eV (22%) too high. In rev-vdW-DF2, 29 differences between them of over 0.2 eV (0.87 on average) were 58% off, and 86% had the right sign. So rev-vdW-DF2 missed our pass mark (0.2 eV and 25%, with differences under 50% off and 85% right in sign). RPBE met it. Trends between faces are barely tested. No measured case had a halogen, a precursor or a large ligand, or was on Mo or a silicide.", "In all 26 whole reactions that were checked against tabulated enthalpies (of metal halides, carbonyls and RuO₄), all four methods put the way from the gaseous precursor to the film too far uphill, by a mean 1.6 to 1.9 eV a molecule (47% to 57% of the mean size). Their spread doesn't show this error, and how it's shared among the steps is unknown.", "A random 162 steps were searched again on PET-MAD alone, about three times as hard and from another seed. In rev-vdW-DF2 its top was over 0.1 eV lower (about 14% of a typical barrier) in 24, and that much higher in 11. Only 10 of the lower ones were converged saddles that lead to the products, and those were at most 0.5 eV lower.", "As a test of the program alone, VASP made r²SCAN+rVV10 single points on the same structures for 1099 steps of smaller fragments without spin. Its barriers differed from our DFT code's by a mean 0.004 eV (0.6% of their mean size), and by at most 0.03."], "outcome": "The top is a saddle that was converged on DFT's forces, with a negative curvature along its mode. DFT relaxations from its two sides gave the structures before and after it. Those could stop at 0.05 eV/Å, so either may be a shelf and no true minimum.", "top_above_the_reactants_eV": {"rev-vdW-DF2": 0.51, "r²SCAN+rVV10": 0.4, "optB88-vdW": 0.58, "RPBE": 1.08, "range": "0.68 eV, 106% of their mean size (0.18 eV without RPBE)"}, "top_above_the_free_molecule_eV": {"rev-vdW-DF2": -0.83, "r²SCAN+rVV10": -1.25, "optB88-vdW": -0.88, "RPBE": 1.32, "range": "2.57 eV, 240% of their mean size (0.42 eV without RPBE)", "signs": "differ, but only by RPBE's"}, "reaction_energy_eV": {"rev-vdW-DF2": -2.6, "r²SCAN+rVV10": -3.0, "optB88-vdW": -2.39, "RPBE": -0.9, "range": "2.10 eV, 94% of their mean size (0.61 eV without RPBE)", "signs": "agree"}, "rates": {"about": "By transition-state theory, at kT/h over the highest in free energy of the top and the two sides, with no tunnelling, diffusion or count of equivalent paths. Where two fragments meet, a constant is per site, and is to be multiplied by both coverages. The adsorbate's atoms vibrate harmonically on a rigid slab, with imaginary modes and those under 50 cm⁻¹ raised to that, which understates the entropy of what is loosely bound.", "°C": [200, 300, 400], "forward": {"rev-vdW-DF2_zero_point_change_to_the_top_eV": -0.23, "rev-vdW-DF2_prefactor_over_the_top_at_300_°C_per_s": "4.6e+12", "log10_rate_constant_per_s": {"rev-vdW-DF2": [9.6, 10.2, 10.6], "r²SCAN+rVV10": [10.7, 11.1, 11.4], "optB88-vdW": [8.9, 9.6, 10.1], "RPBE": [3.6, 5.2, 6.4], "range": [7.1, 5.9, 5.0], "range_without_RPBE": [1.8, 1.5, 1.3]}}, "backward": {"rev-vdW-DF2_zero_point_change_to_the_top_eV": -0.05, "rev-vdW-DF2_prefactor_over_the_top_at_300_°C_per_s": "3.4e+14", "log10_rate_constant_per_s": {"rev-vdW-DF2": [-18.2, -12.4, -8.3], "r²SCAN+rVV10": [-21.3, -15.0, -10.6], "optB88-vdW": [-16.7, -11.2, -7.3], "RPBE": [-6.1, -2.5, 0.1], "range": [15.2, 12.5, 10.7], "range_without_RPBE": [4.6, 3.8, 3.3]}}, "from_the_gas": {"about": "Of an ideal gas that is trapped at every collision, and then either leaves or takes this step, on 15 sites a nm².", "collisions_per_site_and_s_at_10_Pa": [4100.0, 3700.0, 3400.0], "log10_chance_per_collision": {"rev-vdW-DF2": [0.0, 0.0, 0.0], "r²SCAN+rVV10": [0.0, 0.0, 0.0], "optB88-vdW": [0.0, 0.0, 0.0], "RPBE": [-17.8, -15.5, -13.9], "range": [17.8, 15.5, 13.9], "range_without_RPBE": [0.0, 0.0, 0.0]}}}, "in_rev-vdW-DF2": {"apart": {"Ir(EtCp)(cod)*": "C to 1 Ir", "Ir(cyclo[CCH2CH2CHCHCH2CH2CH])(EtCp)*": "Ir to 4 Ir; C to 1 Ir (×5)", "H*": "H to 1 Ir"}, "along_the_path": {"before": {"eV_against_the_top_on_the_structures_mesh": -0.46, "parting_C30–H31_Å": 1.14, "bonded": "no bond to the slab"}, "top": {"eV_against_the_top_on_the_structures_mesh": 0.0, "parting_C30–H31_Å": 1.68, "bonded": "C to 1 Ir; H to 1 Ir"}, "after": {"eV_against_the_top_on_the_structures_mesh": -0.32, "parting_C30–H31_Å": 2.57, "bonded": "C to 1 Ir; H to 3 Ir"}}, "at_the_top": {"bonds_to_the_slab_Å": {"C30–Ir(s)": [2.19], "H31–Ir(s)": [1.66]}, "own_bonds_Å": {"C2–C6": 1.53, "Ir1–C9": 2.24, "C6–C9": 1.5, "Ir1–C10": 2.21, "C9–C10": 1.45, "Ir1–C12": 2.3, "C10–C12": 1.44, "Ir1–C14": 2.31, "C12–C14": 1.42, "Ir1–C16": 2.25, "C9–C16": 1.44, "C14–C16": 1.44, "Ir1–C18": 2.15, "Ir1–C20": 2.13, "C18–C20": 1.44, "C20–C22": 1.52, "C22–C25": 1.53, "Ir1–C28": 2.1, "C25–C28": 1.53, "Ir1–C30": 2.19, "C28–C30": 1.45, "C30–C32": 1.51, "C32–H34": 1.15, "C18–C35": 1.52, "C32–C35": 1.54}, "bader_charge_e": 0.23, "bader_charges_e": {"Ir1": 0.56, "C2": 0.03, "C6": 0.08, "C9": -0.07, "C10": -0.12, "C12": -0.09, "C14": -0.09, "C16": -0.13, "C18": -0.1, "C20": -0.07, "C22": 0.06, "C25": 0.04, "C28": -0.1, "C30": -0.23, "C32": 0.04, "C35": 0.05}, "work_function_eV": {"clean": 5.75, "with_it": 4.36}, "d_band_centre_of_the_bonded_atoms_when_clean_eV": -2.13, "largest_move_of_a_slab_atom_Å": 0.21, "wavenumbers_cm-1": "832i 24 30 38 50 69 73 89 110 134 149 161 199 219 230 245 266 284 291 314 327 353 386 402 425 431 447 488 531 563 570 610 630 668 695 765 778 791 798 813 821 831 843 861 875 887 892 897 899 950 964 974 989 994 1001 1027 1038 1042 1053 1054 1074 1129 1150 1160 1184 1185 1202 1208 1218 1245 1273 1275 1285 1294 1296 1308 1329 1334 1344 1354 1372 1377 1410 1421 1426 1432 1435 1442 1453 1458 1773 2333 2549 2903 2908 2922 2932 2940 2949 2952 2961 2974 2990 2995 3006 3016 3029 3058 3091 3121 3152", "structure_Å": "Ir1 0.00 0.00 4.05; C2 -2.79 2.55 3.90; H3 -3.37 3.44 4.17; H4 -1.75 2.86 3.71; H5 -3.19 2.18 2.94; C6 -2.86 1.49 4.99; H7 -3.92 1.24 5.20; H8 -2.45 1.89 5.94; C9 -2.14 0.21 4.67; C10 -1.45 -0.65 5.59; H11 -1.29 -0.44 6.65; C12 -1.05 -1.86 4.91; H13 -0.51 -2.70 5.35; C14 -1.45 -1.73 3.56; H15 -1.28 -2.46 2.76; C16 -2.10 -0.46 3.39; H17 -2.56 -0.10 2.47; C18 1.88 0.01 5.11; H19 1.89 -0.81 5.83; C20 1.10 1.17 5.45; H21 0.61 1.14 6.43; C22 1.39 2.57 4.97; H23 0.55 3.22 5.27; H24 2.29 2.98 5.48; C25 1.55 2.63 3.44; H26 1.18 3.60 3.05; H27 2.60 2.58 3.13; C28 0.75 1.50 2.79; H29 -0.10 1.88 2.15; C30 1.34 0.26 2.35; H31 0.45 -0.91 1.53; C32 2.69 -0.26 2.77; H33 2.70 -1.35 2.64; H34 3.52 0.12 2.06; C35 3.10 0.09 4.21; H36 3.86 -0.62 4.54; H37 3.56 1.09 4.25; Ir(s) 1.06 -0.11 0.21"}}, "notes": ["Ir(EtCp)(cod)* is taken as it lands from the gas, with no full bond from its Ir to the slab. A form with one may be much lower, and may be the one in which it lands on another face.", "Whatever has over nine atoms other than H is in a wider cell than the rest. Each energy is taken against its own cell's clean slab.", "In RPBE the reactant lies above the free molecule at this structure, so that method's rates here mean little."], "doubts": ["Some of these results are doubtful; see the notes after them."], "notes_on_the_results": {"doubts": ["Ir(cyclo[CCH2CH2CHCHCH2CH2CH])(EtCp)* has a ring that lies on the slab, and holds its Ir by only one carbon, so it's well on the way to splitting."]}, "run_times": ["a search for a fragment's poses with the learned potential PET-MAD (187 atoms): 888 s on 16 vCPUs (AMD EPYC).", "a search for a step's saddles with the learned potential PET-MAD (187 atoms): 1,685 s on 16 vCPUs (AMD EPYC).", "rev-vdW-DF2 search for a saddle and its ends in our DFT code, with the learned potential PET-MAD choosing the steps, 2 runs (187 atoms): 2,247 to 3,504 s each on 16 vCPUs (AMD EPYC).", "rev-vdW-DF2 relaxation of a slab in our DFT code (150 atoms): 177 s on 16 vCPUs (AMD EPYC).", "a run of our DFT code that needed more memory, 2 runs (150 to 187 atoms): 260 to 266 s each on 16 vCPUs (AMD EPYC).", "rev-vdW-DF2 single point on a slab in our DFT code, with a search for lower electronic states, 2 runs (150 to 187 atoms): 943 to 962 s each on 32 vCPUs (AMD EPYC).", "r²SCAN+rVV10 single point on a slab in our DFT code, with a search for lower electronic states, 2 runs (150 to 187 atoms): 475 to 815 s each on 16 vCPUs (AMD EPYC).", "optB88-vdW single point on a slab in our DFT code, with a search for lower electronic states, 2 runs (150 to 187 atoms): 189 to 328 s each on 16 vCPUs (AMD EPYC).", "RPBE single point on a slab in our DFT code, with a search for lower electronic states, 2 runs (150 to 187 atoms): 123 to 273 s each on 16 vCPUs (AMD EPYC).", "rev-vdW-DF2 single point on a slab in our DFT code, with a search for lower electronic states (150 atoms): 111 s on 16 vCPUs (AMD EPYC).", "searches for saddles and their ends with a learned potential, and not DFT (187 atoms): 13 s on one shared H100.", "rev-vdW-DF2 force constants of an adsorbate by finite differences in our DFT code, 7 runs (187 atoms): 2,079 to 2,947 s each on 16 vCPUs (AMD EPYC)."]}